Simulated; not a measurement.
{"formula": "FeSb2O4", "space_group": "Pbam", "property": "relaxed structure and ground state", "method": {"name": "BEEF-vdW", "program": "VASP 6.6.1", "in_general": "The crystal is relaxed with density functional theory in VASP, a plane-wave PAW code, using BEEF-vdW, a nonlocal van der Waals functional that was trained on molecules, solids and surfaces, with spin. DFT starts from a learned potential's guess (PET-MAD or PET-OMat) where that lies near the starting structure, and from the starting structure too where the guess goes far. A few collinear magnetic orders are tried wherever a moment survives, and the relaxation keeps the starting symmetry unless such an order lowers it. All this is at 0 K, for perfectly ordered crystals, without zero-point energy, spin–orbit coupling or a Hubbard U. VASP gives the energies, forces and stresses, and our own optimiser moves the atoms and the cell, with the stress corrected for the finite cutoff."}, "structure": {"cell": {"a": 8.665, "b": 8.995, "c": 5.923}, "sites": [["Fe", "4e", 0, 0, 0.2259], ["Sb", "4g", 0.1591, 0.3254, 0], ["Sb", "4h", 0.1788, 0.674, 0.5], ["O", "4g", 0.1497, 0.1063, 0], ["O", "4h", 0.0975, 0.1372, 0.5], ["O", "8i", 0.1813, 0.8309, 0.2493]], "relaxed_in": "BEEF-vdW", "starting_structure": "a measured one from the Crystallography Open Database", "before_relaxation": {"space_group": "P4_2/mbc", "cell": {"a": 8.59, "c": 5.913}, "sites": [["Fe", "4d", 0, 0.5, 0.25], ["Sb", "8h", 0.1659, 0.1764, 0], ["O", "8g", 0.1794, 0.6794, 0.25], ["O", "8h", 0.1412, 0.3982, 0]]}}, "values": {"volume_Å3_per_atom": 16.49, "density_g_per_cm3": 5.23, "formation_energy_eV_per_atom": -1.218, "band_gap_eV": 0.37, "least_direct_gap_eV": 0.4, "magnetic_order": "antiferromagnetic", "net_spin_moment_μB_per_formula_unit": 0.0, "largest_atomic_spin_moment_μB": 3.39}, "measured": ["Measured at an unlisted temperature, in space group P4_2/mbc: a = 8.590 Å and c = 5.913 Å (Tschermaks Mineralogische und Petrographische Mitteilungen 22, 236, 1975; COD 9009583). The relaxed volume is 5.8% larger. The relaxed crystal is less symmetric than the measured one: its cell's shape differs by strains of up to 2.7%, and its atoms are displaced by up to 0.14 Å."], "notes_on_the_results": {"notes": ["Relaxed FeSb₂O₄: space group Pbam, 28 atoms in the primitive cell, 16.49 Å³ per atom, 5.23 g/cm³", "The crystal began in space group P4_2/mbc with 28 atoms in the primitive cell, and lost some of that symmetry.", "Neighbours: Fe has 6 O (2 at 2.09, 2 at 2.19 and 2 at 2.21 Å) and 1 Fe at 2.68 Å [FeO₆ octahedron, angles 81 to 101°]. Sb1 has 3 O (1 at 1.97 and 2 at 2.02 Å) [SbO₃ trigonal pyramid]. Sb2 has 3 O (1 at 1.97 and 2 at 2.05 Å) [SbO₃ trigonal pyramid]. O1 has 1 Sb at 1.97 Å and 2 Fe at 2.09 Å. O2 has 1 Sb at 1.97 Å and 2 Fe at 2.21 Å. O3 has 2 Sb at 2.02 and 2.05 Å and 1 Fe at 2.19 Å. The shortest Fe–Sb distance is 3.50 Å and Sb–Sb 3.55 Å.", "Formation energy: −1.218 eV per atom, from ferromagnetic bcc Fe (space group Im-3m), rhombohedral Sb (space group R-3m) and O₂ molecules.", "Magnetism: antiferromagnetic, with no net moment. Spins are parallel out to 5.92 Å, and opposed in all of the Fe–Fe pairs at 6.24 Å and in all at 6.79 Å. The spins form alternating (010) layers, 4.5 Å apart. In the usual tetragonal axes of the undistorted crystal, they are (100) layers. The moments within atomic spheres, whose radii are about 0.4 of each atom's shortest bond and so grow with it, are Fe ±3.39, O2 ±0.07, O1 ±0.10 μB.", "This is the lowest state found from 11 collinear starts. On the structure to which parallel spins first relaxed, rougher runs with fewer k-points give the states these energies in meV per Fe, by the share of Fe–Fe pairs that are opposed: this order (none at 3.00 Å and all at 6.23 Å), −8.6; none at 3.00 Å and half at 6.23 Å, −0.1; parallel, 0; all at 3.00 Å and none at 6.23 Å, +28. With each relaxed and with the full k-points, this state lies 11.7 meV per Fe below parallel spins. The list leaves out further states, from +34 up. In the list, the states at −8.6, −0.1 and 0 are metals.", "Parallel spins gain 17.9 meV per Fe by a distortion that changes the crystal's symmetry, to which an opposed order led, and the comparison allows for that.", "Band gap (BEEF-vdW): 0.37 eV, indirect, from the zone-boundary point k = (0.5, 0, 0.5) to a point near k = (0.25, 0.28, 0). The least direct gap is 0.40 eV, at the zone-boundary point k = (0.5, 0, 0.5). Here k is in the reciprocal axes of the conventional cell."]}, "run_times": {"this_calculation": ["The learned potential PET-OMat, first guess at the structure, which DFT may not use (28 atoms): 13 s on 4 vCPUs (AMD EPYC).", "VASP, BEEF-vdW single point, 27 runs: from 2.8 min (28 atoms, 45 k-points, light settings) to 2.2 h (56 atoms, 64 k-points, spin-polarised) on 32 vCPUs, summing to 15 h.", "The learned potential PET-OMat, finite-difference Hessian to precondition DFT's relaxation, 6 runs: from 9 s (28 atoms) to 13 s (56 atoms) on 4 vCPUs, summing to 64 s.", "VASP, BEEF-vdW relaxation, 6 runs (spin-polarised): from 29 min (28 atoms, 54 k-points, 4 steps) to 4.4 h (56 atoms, 36 k-points, 9 steps) on 32 vCPUs, summing to 14 h.", "VASP, BEEF-vdW single point with band energies (28 atoms, 54 k-points, bands at 197 k-points, spin-polarised): 1.8 h on 32 vCPUs (AMD EPYC).", "Together these used 990 vCPU-hours."]}}